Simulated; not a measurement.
{"formula": "In5Se", "space_group": "C2/m", "property": "optical response and colour of a metal", "method": {"name": "r²SCAN", "program": "dft", "known_error": "In our tests on 21 metals, its reflectance near 633 nm missed the measured one by 4 percentage points in the median, but by 19 to 28 in copper, TiN and AuAl₂, and in an earlier test by 38 in VN."}, "notes": ["The spectrum is that of independent particles, without local fields or spin–orbit coupling. The free electrons' damping isn't calculated, but taken as 0.1 eV. The transitions between bands are smeared by 0.1 eV, and their lifetimes, which would smooth peaks and dips, are left out.", "A reflectance is a flat surface's at normal incidence, and the colour is that of its mirror reflection in daylight. They and ε are means over polarisations. The film is free-standing and has that mean ε, and the sunlight is AM1.5G. The sphere is far smaller than the wavelength, and a value for a range is a mean over photon energy.", "The lowest plasmon is taken as the first energy at which ε₁ rises through zero with an ε₂ under 2, or under 5 if that zero is sharp. The strongest peak of energy loss can lie far higher. Over 8 eV ε₁ often grazes zero, so the plasmon can be many eV wide, and another zero could have counted. Its energy hasn't been tested against measurement."], "values": {"unscreened_plasma_energy_of_free_electrons_eV": 5.25, "least_unscreened_plasma_energy_over_polarisations_eV": 4.46, "polarisation_of_plasmon_and_onset": "in the direction in which the crystal conducts best", "lowest_plasmon_eV": 11.98, "interband_onset_eV": null, "reflectance_percent": {"450 nm": 69, "550 nm": 70, "633 nm": 69, "650 nm": 70}, "permittivity_at_633_nm": {"ε1": -14, "ε2": 24}, "interband_ε2": {"0.5 eV": 51, "0.75 eV": 61, "1 eV": 60, "1.25 eV": 51, "1.5 eV": 36, "2 eV": 24, "3 eV": 12, "5 eV": 3.4}, "plasmonic_quality_−ε1/ε2_at_633_nm": 0.58, "colour_CIELAB": {"L*": 87, "a*": -1, "b*": 1, "C*": 1}, "sunlight_absorbed_by_an_opaque_piece_percent": 28, "daylight_through_a_10_nm_film_percent": 18, "width_of_hyperbolic_range_eV": 0.0, "absorption_of_a_small_sphere_in_water_um2_per_um3": {"400 to 700 nm": 13, "700 to 1350 nm": 3.1}, "mean_interband_ε2_from_800_to_2500_nm": 54}, "structure": {"cell": {"a": 12.492, "b": 3.883, "c": 7.999, "beta": 121.28}, "sites": [["In", "2a", 0, 0, 0], ["In", "4i", 0.1531, 0, 0.8052], ["In", "4i", 0.342, 0, 0.6672], ["Se", "2d", 0, 0.5, 0.5]], "relaxed_in": "r²SCAN", "starting_structure": "a calculated one from the Alexandria database"}, "ground_state": {"method": "r²SCAN", "program": "dft", "energy_above_hull_meV_per_atom": 74, "magnetic_order": "none"}, "notes_on_the_results": {"notes": ["The free electrons' plasma energy is 5.25 eV (6.0 at 8° from a, 5.2 along b and 4.5 nearly perpendicular to the ab plane). The plasmon is given for light polarised in the direction in which the crystal conducts best. With the transitions between bands, the lowest plasmon lies at 11.98 eV, where that polarisation's ε₁ rises through zero and ε₂, with the free electrons' part, is 0.40.", "Up to 8 eV, the mean ε₂ of the transitions between bands has a local peak of 62 at 0.8 eV. For light polarised in the direction in which the crystal conducts best, the ε₂ of the transitions between bands is already over 1 at 0.3 eV, the lowest energy that is looked at, so no onset is given. A clear window, in which it stays under 1 just above the plasmon, is looked for only where the plasmon lies under 5 eV.", "At 633 nm, depending on the polarisation, the reflectance runs from 66 to 73%, a contrast of 6 points by the unrounded values.", "The absorption of a small sphere of it in water has no strong, clear peak between 0.5 and 5 eV, but rises to 145 μm² per μm³ by 5 eV. The sphere's plasmon needs ε₁ near −3.5 and a small ε₂.", "From 0.57 eV to 0.99 eV, ε₁ is negative for one polarisation and positive for another. But to count as hyperbolic it has to be larger in size than ε₂ in both, and no such range is 0.05 eV wide. Within that stretch it comes nearest at 0.76 eV, where ε is −33 + 59i at 12° from a and 14 + 77i at 43° from c.", "The remaining notes are on the crystal's structure and ground state.", "The crystal's relaxation began in space group Cm with 6 atoms in the primitive cell, and ended within 0.03 Å of the higher symmetry of space group C2/m."]}, "run_times": {"this_property": ["r²SCAN single point with independent-particle optics (6 atoms, 400 k-points, 46 empty bands): 16 min on 16 vCPUs (AMD EPYC)."]}}